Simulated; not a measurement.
{"formula": "Mg2CoZn", "space_group": "Imm2", "property": "altermagnetism and spin splitting", "method": {"name": "r²SCAN", "program": "dft", "known_error": "Its classing of a given order agreed with a second analysis for all 137 antiferromagnets in our tests, so it is as sure as the calculated order and structure."}, "notes": ["The remaining notes are on the crystal's structure and ground state.", "r²SCAN puts the magnetic metals Cr, Fe and Co too low in energy beside many of their compounds, so one that has been made can seem unstable, most of all where that element is among its competing phases.", "r²SCAN can give a metal moments that are too large, or that the real one lacks, and can choose the wrong order."], "values": {"is_altermagnet": false, "largest_spin_moment_within_a_sphere_μB": 1.65}, "structure": {"cell": {"a": 3.179, "b": 4.445, "c": 9.065}, "sites": [["Mg", "2a", 0, 0, 0], ["Mg", "2b", 0, 0.5, 0.2175], ["Co", "2a", 0, 0, 0.4738], ["Zn", "2b", 0, 0.5, 0.7658]], "relaxed_in": "r²SCAN", "starting_structure": "a calculated one from the Alexandria database"}, "ground_state": {"method": "r²SCAN", "program": "dft", "energy_above_hull_meV_per_atom": 95, "magnetic_order": "antiferromagnetic"}, "notes_on_the_results": {"notes": ["In the calculated order, spins are opposed in all of the Co–Co pairs at 3.18 Å and in all at 4.44 Å. The real crystal's pattern can be another.", "It isn't an altermagnet, since a translation takes one spin's atoms to the other's, which makes the two spins' bands the same at every k-point. None of the orders that were searched is one."]}}